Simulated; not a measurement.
{"formula": "LaMg3Rh", "space_group": "P2_1/m", "property": "surface energy and work function", "of": {"face": "(0 0 1)", "termination": "Mg, with 2 Mg at 0.63 Å beneath it as cut"}, "method": {"name": "r²SCAN on a slab", "program": "dft", "known_error": "In our r²SCAN tests, work functions were 0.2 eV too low on average and up to 0.7 (37 faces of 16 crystals), and five elements' mean surface energies within 21% of measurement; compounds' are untested."}, "notes": ["The surface stress is rough: in our test on one face of a metal, it went from 0.8 to 1.9 N/m with the mesh and the thickness.", "The cut breaks 24.1 Mg–Mg (3.06 to 3.52 Å) bonds per nm², for the two new faces together.", "The slab is bare and stoichiometric. A learned potential (PET-OMat) chose its cut and starting positions, from which r²SCAN relaxed it. A reconstruction may have been missed, and no other thickness was tried."], "structure": {"cell": {"a": 5.503, "b": 6.034, "c": 7.374, "beta": 107.66}, "sites": [["La", "2e", 0.0893, 0.25, 0.4037], ["Mg", "2e", 0.0336, 0.25, 0.8868], ["Mg", "4f", 0.4801, 0.5036, 0.2028], ["Rh", "2e", 0.6733, 0.25, 0.5218]], "relaxed_in": "r²SCAN", "starting_structure": "a calculated one from the Alexandria database", "slab": {"atoms": 20, "thickness_A": 14.1, "surface_cell": {"a": 5.5, "b": 6.03, "gamma": 90.0}}}, "values": {"surface_energy_J_per_m2": 0.72, "work_function_eV": 3.66, "tensile_surface_stress_averaged_over_directions_N_per_m": -0.4, "outer_atoms_move_out_from_slab_middle_A": {"Mg": -0.17}}, "ground_state": {"method": "r²SCAN", "program": "dft", "energy_above_hull_meV_per_atom": 24, "magnetic_order": "none"}, "run_times": {"this_property": ["The learned potential PET-OMat, first guess at the structure, which DFT may not use (10 atoms): 13 s on 4 vCPUs (Intel Xeon).", "The learned potential PET-OMat, screening and relaxations of candidate slabs, 3 runs (at most 112 atoms): from 41 s (1 face) to 5.2 min (13 faces) on 16 vCPUs, summing to 6.9 min.", "r²SCAN relaxation in a fixed cell (20 atoms, 42 k-points, cell with vacuum, 5 steps): 2.8 min on 4 vCPUs (AMD EPYC 7R43).", "r²SCAN relaxation in a fixed cell, 3 runs (cell with vacuum): from 55 s (30 atoms, 35 k-points, 6 steps) to 4.1 min (60 atoms, 20 k-points, 7 steps) on 16 vCPUs, summing to 6.2 min.", "r²SCAN single point, 7 runs: from 17 s (20 atoms, 90 k-points, cell with vacuum) to 2.3 min (30 atoms, 80 k-points, cell with vacuum) on 16 vCPUs, summing to 5.8 min.", "r²SCAN single point (10 atoms, 900 k-points): 1.8 min on 4 vCPUs (Intel Xeon Platinum 8124M).", "Together these used 5.3 vCPU-hours.", "These runs were for 4 cuts of its faces together."]}}